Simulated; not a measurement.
{"formula": "Sr4Al6MoO16", "space_group": "I-4m2", "property": "band gap", "method": {"name": "HSE06, without phonons or spin–orbit coupling, but for the values that name the coupling", "program": "dft"}, "values": {"band_gap_eV": 5.09, "gap_type": "direct", "valence_top_at": "Γ", "conduction_bottom_at": "Γ", "least_direct_gap_eV": 5.09, "band_gap_with_spin_orbit_eV": 5.09}, "structure": {"cell": {"a": 9.409, "c": 9.595}, "sites": [["Sr", "8g", 0.2416, 0.2416, 0], ["Al", "2a", 0, 0, 0], ["Al", "2b", 0, 0, 0.5], ["Al", "8i", 0.2481, 0, 0.254], ["Mo", "2c", 0, 0.5, 0.25], ["O", "8h", 0.3388, 0.8388, 0.25], ["O", "8i", 0.1536, 0, 0.0988], ["O", "8i", 0.1641, 0, 0.4155], ["O", "8i", 0.347, 0, 0.858]], "relaxed_in": "r²SCAN", "starting_structure": "a calculated one from the Materials Project"}, "ground_state": {"method": "r²SCAN", "program": "dft", "energy_above_hull_meV_per_atom": 9, "band_gap_eV": 3.93, "magnetic_order": "none"}, "notes_on_the_results": {"notes": ["Spin–orbit coupling doesn't change the gap in r²SCAN on this structure, and so is taken not to change HSE06's."], "on_the_method": {"known_error": "In our tests on 35 oxides of early transition metals to which it gave over 4 eV, HSE06's gap was always wider than the measured one, mostly an edge of absorption, by 1.0 eV on average."}}, "run_times": {"this_property": ["HSE06 single point with band energies (27 atoms, 16 k-points, bands at 2 k-points): 41 s on 16 vCPUs (AMD EPYC).", "r²SCAN+SOC single point with band energies (27 atoms, 3×3×3 k-mesh, with a search for the band edges over many further k-points): 80 s on 16 vCPUs (AMD EPYC).", "Together these used 32 vCPU-minutes.", "Of these, the runs added for a study of the band edges with spin–orbit coupling (methods run: r²SCAN+SOC) used 21 vCPU-minutes.", "A calculation may also rest on runs that weren't added for it."]}}